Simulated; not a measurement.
{"formula": "Tl9CeTe6", "space_group": "I4/m", "property": "a calculation that gave no result", "of": {"calculation": "a fit to the energies of spin orders", "settings": {"transition": "Curie"}}, "method": {"name": "a fit to the energies of spin orders, for the crystal as relaxed in r²SCAN+rVV10", "program": "The DFT code for the ground state"}, "notes": ["The remaining notes are on the crystal's structure and ground state.", "r²SCAN leaves the 4f electron of trivalent Ce at the Fermi level, which can make an insulator a metal. A partly filled 4f shell has several states in r²SCAN, and a calculation can end in one that is up to 0.1 eV per atom above the lowest.", "The ground state's two gaps alone don't show whether spin–orbit coupling has inverted the bands.", "Beside the open 4f shell of trivalent Ce, Eu or Yb, the gap in r²SCAN+rVV10 usually opens at the 4f levels, and was 4 to 8 times too narrow in our tests on five oxides.", "With spin–orbit coupling a gap in r²SCAN+rVV10 is usually too narrow, unless the bands are inverted, so it needn't be nearer the real one than the gap without.", "r²SCAN+rVV10 can choose the wrong magnetic order, or give one to a crystal that really has none."], "caution": "The crystal's structure or ground state is in some doubt; see the notes after the results.", "structure": {"cell": {"a": 8.924, "c": 13.222}, "sites": [["Tl", "2a", 0, 0, 0], ["Tl", "16i", 0.1367, 0.3428, 0.16], ["Ce", "2b", 0, 0, 0.5], ["Te", "4e", 0, 0, 0.2596], ["Te", "8h", 0.1711, 0.6531, 0]], "relaxed_in": "r²SCAN+rVV10", "starting_structure": "a calculated one from the Materials Project"}, "ground_state": {"method": "r²SCAN+rVV10", "program": "dft", "energy_above_hull_meV_per_atom": 0, "magnetic_order": "ferromagnetic", "kind_of_order_is_decided_in_this_method": false}, "notes_on_the_results": {"notes": ["The calculation in r²SCAN+rVV10 gave no ordering temperature. The couplings were to be fitted to the energies of collinear orders. 6 runs were made, in cells of up to 32 atoms, of which 2 are left out, for moments that changed their sizes or directions. The k-meshes have 24 to 36 points. That leaves too few to fix the couplings, so there are no values. Spins that turn over or change size with their order don't follow a Heisenberg model.", "The remaining notes are on the crystal's structure and ground state.", "The magnetic order is undecided, since the lowest states are too close to rank with confidence. The spins lie 8.9 Å or more apart and hardly couple, so they would be paramagnetic at all but the lowest temperatures."]}, "run_times": {"this_calculation": ["r²SCAN+rVV10 single point, 4 runs (32 atoms, spin-polarised): from 6.8 min (24 k-points) to 30 min (36 k-points) on 16 vCPUs, summing to 72 min.", "r²SCAN+rVV10 single point, 2 runs (32 atoms, 24 k-points, spin-polarised): 23 to 26 min each on 32 vCPUs (AMD EPYC).", "Together these used 45 vCPU-hours."]}}